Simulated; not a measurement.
{"formula": "Ag4GaTe5", "space_group": "I4/m", "property": "relaxed structure and formation energy", "method": {"name": "r²SCAN+rVV10", "program": "dft"}, "notes": ["A learned potential took the relaxation's first steps, and DFT finished it. No distortion of lower symmetry was looked for, except any that an order of spins or orbitals brings, so the crystal may be unstable against one.", "The values with spin–orbit coupling rest on a further run, with no atom moved. All the others leave it out.", "The hull is built from a list of measured and predicted phases of these elements, in the same method. Most of those were relaxed by a learned potential and then loosely by DFT, which in a few left the potential's cell as it was.", "In our tests the cohesive energies of 22 transition metals missed by 0.4 eV per atom on average, and a compound carries its elements' errors in proportion.", "The states at the Fermi level are averaged over about 0.1 eV.", "A label such as Te1 counts that element's sites, in the structure's order.", "The formation energy is relative to fcc Ag, α-Ga and trigonal Te.", "Our list of phases has no other structure of this formula, so none was compared."], "structure": {"cell": {"a": 9.184, "c": 5.768}, "sites": [["Ag", "8h", 0.2048, 0.3968, 0], ["Ga", "2a", 0, 0, 0], ["Te", "2b", 0, 0, 0.5], ["Te", "8h", 0.0874, 0.7064, 0]], "relaxed_in": "r²SCAN+rVV10", "before_relaxation": {"source": "a calculated one from the Alexandria database", "space_group": "I4/m", "cell": {"a": 9.275, "c": 5.846}, "sites": [["Ag", "8h", 0.2047, 0.3968, 0], ["Ga", "2a", 0, 0, 0], ["Te", "2b", 0, 0, 0.5], ["Te", "8h", 0.089, 0.7036, 0]]}}, "values": {"formation_energy_eV_per_atom": -0.083, "energy_above_hull_meV_per_atom": 74, "cohesive_energy_eV_per_atom": 2.91, "band_gap_eV": 0.0, "states_at_fermi_level_per_eV_per_atom": 0.48, "unenhanced_sommerfeld_coefficient_mJ_per_K2_per_mol_of_atoms": 1.14, "density_g_per_cm3": 7.78, "volume_Å3_per_atom": 24.32, "magnetic_order": "none", "formation_energy_with_spin_orbit_eV_per_atom": -0.083, "band_gap_with_spin_orbit_eV": 0.0, "states_at_fermi_level_with_spin_orbit_per_eV_per_atom": 0.47, "dimensions_of_bonding": 3, "is_polar": false, "nearest_neighbours_Å": {"Ga–Te": 2.81, "Ag–Te": 2.85}, "neighbours": {"Ag": "6 Te at 2.85 to 3.04 Å [AgTe₆ octahedron, angles 87 to 93°]", "Ga": "6 Te (4 at 2.81 and 2 at 2.88 Å) [GaTe₆ octahedron]", "Te1": "4 Ag at 2.87 Å and 2 Ga at 2.88 Å", "Te2": "1 Ga at 2.81 Å and 5 Ag at 2.85 to 3.04 Å"}, "lowest_mixture_of_other_formulas": [{"formula": "Ag2Te", "space_group": "P2_1/c", "share_of_atoms": 0.45, "formation_energy_eV_per_atom": -0.081, "structure_is_from": "the Materials Project"}, {"formula": "AgGaTe2", "space_group": "I-42d", "share_of_atoms": 0.4, "formation_energy_eV_per_atom": -0.301, "structure_is_from": "the Materials Project"}, {"formula": "Te", "share_of_atoms": 0.15}], "energy_above_that_mixture_meV_per_atom": 74}, "notes_on_the_results": {"notes": ["Through its 6 Te, Ag shares edges with 9 Ag and 3 Ga, and corners with 5 Ag (Ag–Te–Ag 174 to 180°) and 1 Ga. Through its 6 Te, Ga shares edges with 12 Ag, and corners with 4 Ag and 2 Ga (Ga–Te–Ga 180°).", "No lower state came from starting with parallel or opposed spins."], "on_the_method": {"known_error": "On compounds with a large volume per atom in our tests, it missed measured formation enthalpies by 0.06 eV per atom and volumes by 1.7% on average. Its competing phases and elements may have used any of our builds. Put on one zero, their energies agreed within 0.13 meV per atom in nine of ten, but about one magnetic run in fifty ended in another state."}}, "run_times": {"relaxation_and_ground_state": ["The learned potential PET-MAD, first guess at the structure, which DFT may not use (10 atoms): 12 s on 4 vCPUs (Intel Xeon).", "r²SCAN+rVV10 single point, 3 runs (10 atoms): from 9 s (160 k-points, light settings) to 12 s (192 k-points, light settings) on 4 vCPUs, summing to 32 s.", "r²SCAN+rVV10 single point, 10 runs: from 8 s (10 atoms, 160 k-points, spin-polarised, light settings) to 34 s (20 atoms, 96 k-points, spin-polarised, light settings) on 16 vCPUs, summing to 2.3 min.", "r²SCAN+rVV10 relaxation (10 atoms, 160 k-points, 6 steps): 14 s on 16 vCPUs (AMD EPYC).", "r²SCAN+rVV10 single point with band energies (10 atoms, 180 k-points, bands at 125 k-points): 10 s on 16 vCPUs (AMD EPYC).", "r²SCAN+rVV10 single point with density of states (10 atoms, 5×5×5 k-mesh, 10×10×10 k-mesh for the density of states): 8 s on 16 vCPUs (AMD EPYC).", "r²SCAN+rVV10+SOC single point with density of states (10 atoms, 5×5×5 k-mesh, 10×10×10 k-mesh for the density of states): 32 s on 16 vCPUs (AMD EPYC).", "Together these used 56 vCPU-minutes."]}}